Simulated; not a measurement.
{"material": "amorphous SiO₂/largely crystalline HfO₂ with an oxide layer of 50% Na and 50% Zr", "family": "dipole layers between amorphous silica and largely crystalline hafnia", "design": {"dopant": "Zr", "codopant": "Na", "share": 50}, "added_cations_1e14_per_cm2": {"Na": 3.63, "Zr": 3.63}, "method": "Learned potentials made this structure. NEP89 quenched the two films, and PET-MAD relaxed them, and then, with every mass set to 25 u, melted the middle of the stack at 5000 K, held it at 3200 K for 4.5 ps, cooled it to 1400 K in 9 ps and then to 100 K, and relaxed it. r²SCAN at 500 eV (PAW, Γ point, dipole correction) then relaxed it for up to 12 steps, towards 0.12 eV/Å. Atoms tagged 0 stayed where the potentials put them, and those tagged 2 moved as one body. The undoped stacks' and crystalline oxides' values were calculated beforehand in the DFT code, with the same PAW files. A threshold shift is the vacuum step of a blank, which is the same stack with a layer of HfO₂, less this stack's.", "check_against_measurements": "This method missed its check: for six elements, differences between mean shifts were 0.32 V off, where 0.25 was allowed and predicting no change gives 0.44. That supports a large change's direction, and not its size. The other quantities are unchecked. No measured shift was compared for Na. No measured shift was compared for Zr.", "limits": "There is no silicon channel, gate metal or fixed charge, and the layer was put at the interface by hand. The potentials have no explicit long-range electrostatics. PET-MAD's energies favour large dipoles more than r²SCAN's do, so it probably exaggerates differences between layers. The slab's free faces can set its gap. The melt's height is fixed by an assumed volume for each oxide, which the added thickness mostly repeats.", "note": "This is one small glass. Its step scatters from glass to glass by 0.6 to 1.2 V, depending on the layer, so only the mean of many is a prediction. A state's shares are as the DFT code divides it among the atoms, and another division would give other shares.", "zero_of_the_shifts": "The blank only adds HfO₂ to HfO₂, which should shift nothing, yet its vacuum step lies 0.26 ± 0.05 V from that of the stack with no layer, for an unknown cause. So the zero of these shifts is unsure by about that much, and those from the blank were mostly more negative than the measured ones.", "threshold_shift_of_all_cells_V": {"mean": -0.966, "standard_error": 0.083, "cells": 127, "mean_from_the_stack_with_no_layer": -0.701}, "r2SCAN": {"vacuum_step_hafnia_less_silica_eV": -0.689, "slab_gap_eV": 4.172, "highest_filled_state_shares": {"Si": 0.04, "O": 0.94, "Hf": 0.0, "Na": 0.02, "Zr": 0.0}, "lowest_empty_state_shares": {"Si": 0.0, "O": 0.41, "Hf": 0.59, "Na": 0.0, "Zr": 0.0}, "threshold_shift_V": -1.228, "largest_force_left_eV_per_angstrom": 0.101, "dopants": {"Na": {"effective_coordination_number": 4.19, "oxygen_bond_angstrom": 2.41, "share_of_its_oxygens_on_Si": 0.65, "share_of_its_oxygens_on_Hf": 0.35}, "Zr": {"effective_coordination_number": 4.88, "oxygen_bond_angstrom": 2.04, "share_of_its_oxygens_on_Si": 0.35, "share_of_its_oxygens_on_Hf": 0.65}}, "Si_O_Si_bridges": 42, "oxygens_on_one_Si": 12, "O_O_bonds": 0}, "structure_from_the_learned_potentials": {"cell_angstrom": [10.5, 10.5, 28.0], "elements": "Si Si O O Si O Si O O O O O Si O O O Si O O O O Si O O Si O O O O O Si O O O O O O Si O O Si O O O Si O O O O O O Si O Si O O O Si O Si Si O Si Si Si Si Si O Si O Si O O O O Hf O Hf O O Hf O O Hf Hf Hf O Hf Hf O Hf O O O O O O O O Hf Hf O O O Hf Hf O Hf O O O O O Hf O O Hf Hf O O O Hf O O O O O Hf O O O Hf Hf O O O O Hf Hf Hf O O O O O Na Na Zr O O O Zr O Na Zr O Zr O Na O O O", "tags": "111011001010100101001111001110011000111011100111001000000111101000000110222122221111121121111222212122212212221121122211112111211122212211212121111111111111111111", "positions_angstrom": [[9.119, 8.333, 11.25], [0.011, 4.887, 10.925], [9.416, 7.656, 9.752], [8.092, 8.083, 7.489], [0.194, 2.795, 8.802], [7.478, 8.612, 11.44], [3.524, 4.917, 7.515], [3.116, 3.634, 6.57], [1.489, 10.211, 9.833], [4.098, 6.416, 5.023], [4.4, 3.51, 11.011], [0.769, 2.7, 5.594], [0.367, 0.446, 10.792], [2.774, 8.664, 5.993], [2.64, 6.227, 7.156], [7.582, 1.191, 9.44], [5.498, 5.743, 5.655], [0.332, 4.292, 9.438], [1.29, 6.825, 5.067], [4.812, 10.078, 5.587], [3.594, 8.615, 10.085], [4.512, 5.015, 10.451], [9.52, 7.4, 12.475], [3.653, 0.826, 10.523], [6.309, 0.128, 5.781], [5.06, 5.32, 7.162], [5.559, 9.364, 13.177], [3.81, 6.056, 11.474], [3.546, 4.926, 9.125], [6.863, 2.955, 7.224], [2.055, 2.389, 6.55], [5.186, 2.143, 8.95], [0.708, 1.11, 12.195], [10.346, 6.828, 7.408], [1.585, 2.335, 8.108], [8.13, 5.674, 8.502], [1.491, 2.649, 14.461], [7.49, 1.991, 10.865], [5.996, 1.569, 11.468], [6.619, 6.899, 5.599], [2.95, 3.401, 14.151], [10.248, 1.647, 9.817], [6.063, 5.607, 10.207], [3.594, 10.123, 8.022], [2.75, 7.057, 5.762], [8.905, 5.33, 10.941], [7.392, 3.477, 10.169], [8.468, 1.876, 12.091], [6.418, 1.572, 5.022], [9.166, 7.465, 5.167], [3.987, 2.349, 13.494], [3.431, 10.082, 6.416], [10.021, 4.987, 5.657], [7.791, 7.989, 5.882], [2.642, 0.963, 6.052], [6.151, 4.342, 5.048], [6.517, 0.387, 7.366], [2.396, 6.024, 12.352], [9.767, 9.787, 11.065], [3.104, 10.032, 9.628], [4.726, 2.006, 10.506], [9.66, 3.036, 7.577], [7.626, 5.042, 9.95], [9.029, 7.041, 8.328], [10.364, 6.546, 5.797], [6.956, 3.012, 5.591], [6.589, 1.735, 8.252], [8.534, 3.008, 5.195], [9.867, 3.431, 6.002], [3.508, 3.886, 15.59], [6.967, 8.559, 13.027], [7.341, 9.453, 5.329], [6.022, 7.326, 22.972], [8.414, 9.074, 20.965], [3.214, 0.325, 22.919], [4.001, 3.78, 17.506], [5.693, 2.075, 21.161], [9.831, 0.321, 21.45], [6.021, 0.326, 22.972], [3.164, 9.076, 20.962], [9.307, 7.196, 17.12], [4.98, 5.587, 17.524], [10.368, 3.777, 19.432], [1.046, 2.188, 18.893], [8.715, 6.183, 14.082], [7.165, 9.074, 22.549], [8.066, 6.14, 15.96], [6.473, 2.116, 19.096], [4.58, 7.325, 21.445], [2.551, 1.593, 17.454], [1.185, 8.885, 18.949], [4.931, 0.502, 19.373], [3.185, 7.38, 15.933], [5.693, 5.574, 21.16], [3.164, 2.076, 20.963], [0.772, 0.322, 22.975], [3.164, 5.578, 20.963], [9.126, 4.245, 14.025], [8.462, 3.826, 22.924], [6.419, 5.527, 19.014], [1.917, 5.572, 22.55], [6.021, 3.826, 22.974], [0.442, 9.074, 21.162], [5.285, 7.39, 19.39], [7.166, 5.574, 22.55], [1.917, 2.073, 22.55], [6.865, 7.002, 13.473], [7.166, 2.074, 22.55], [0.772, 3.823, 22.978], [3.212, 3.825, 22.918], [10.28, 7.341, 19.354], [9.742, 1.178, 14.948], [8.414, 2.076, 20.966], [4.227, 0.337, 17.466], [10.18, 7.177, 15.096], [3.214, 7.325, 22.921], [9.829, 7.323, 21.45], [4.58, 3.826, 21.446], [0.5, 8.53, 17.125], [7.414, 3.843, 18.56], [2.35, 7.031, 18.811], [0.965, 5.506, 19.001], [0.442, 5.573, 21.163], [0.021, 2.022, 17.251], [7.685, 7.071, 18.531], [5.45, 9.103, 17.348], [0.441, 2.073, 21.165], [1.204, 1.221, 15.824], [2.275, 3.987, 18.496], [0.499, 0.271, 19.356], [0.773, 7.323, 22.975], [1.918, 9.072, 22.549], [9.829, 3.822, 21.451], [8.241, 9.114, 17.033], [8.463, 7.325, 22.925], [8.463, 0.324, 22.923], [5.284, 2.183, 17.402], [6.923, 9.022, 18.7], [4.581, 0.326, 21.447], [8.274, 10.447, 15.499], [5.692, 9.076, 21.159], [7.477, 0.46, 18.727], [8.414, 5.577, 20.965], [10.49, 5.586, 17.359], [2.585, 4.681, 13.233], [9.03, 3.896, 16.767], [1.937, 7.246, 9.362], [3.973, 7.554, 17.74], [2.928, 9.402, 18.039], [1.182, 6.014, 11.217], [1.366, 9.969, 14.984], [5.107, 0.735, 13.971], [2.272, 7.286, 13.321], [4.598, 7.183, 14.117], [10.015, 2.497, 13.237], [0.305, 3.762, 11.967], [1.475, 8.051, 15.115], [6.702, 1.003, 15.092], [5.706, 8.172, 10.069], [4.989, 3.817, 19.414], [3.961, 0.298, 15.44], [8.078, 9.284, 13.981]]}, "structure_after_r2SCAN": {"cell_angstrom": [10.5, 10.5, 28.0], "elements": "Si Si O O Si O Si O O O O O Si O O O Si O O O O Si O O Si O O O O O Si O O O O O O Si O O Si O O O Si O O O O O O Si O Si O O O Si O Si Si O Si Si Si Si Si O Si O Si O O O O Hf O Hf O O Hf O O Hf Hf Hf O Hf Hf O Hf O O O O O O O O Hf Hf O O O Hf Hf O Hf O O O O O Hf O O Hf Hf O O O Hf O O O O O Hf O O O Hf Hf O O O O Hf Hf Hf O O O O O Na Na Zr O O O Zr O Na Zr O Zr O Na O O O", "tags": "111011001010100101001111001110011000111011100111001000000111101000000110222122221111121121111222212122212212221121122211112111211122212211212121111111111111111111", "positions_angstrom": [[9.186, 8.324, 11.216], [0.046, 4.884, 10.897], [9.514, 7.64, 9.726], [8.092, 8.083, 7.489], [0.198, 2.812, 8.792], [7.548, 8.551, 11.404], [3.524, 4.917, 7.515], [3.116, 3.634, 6.57], [1.469, 10.317, 9.729], [4.098, 6.416, 5.023], [4.427, 3.47, 11.005], [0.769, 2.7, 5.594], [0.369, 0.474, 10.747], [2.774, 8.664, 5.993], [2.64, 6.227, 7.156], [7.604, 1.199, 9.419], [5.498, 5.743, 5.655], [0.338, 4.319, 9.395], [1.29, 6.825, 5.067], [4.812, 10.078, 5.587], [3.399, 8.568, 10.073], [4.551, 4.957, 10.411], [9.62, 7.394, 12.429], [3.705, 0.75, 10.534], [6.309, 0.128, 5.781], [5.06, 5.32, 7.162], [5.636, 9.257, 13.062], [3.904, 6.049, 11.422], [3.555, 4.867, 9.116], [6.863, 2.955, 7.224], [2.055, 2.389, 6.55], [5.19, 2.131, 8.956], [0.77, 1.1, 12.149], [10.346, 6.828, 7.408], [1.585, 2.335, 8.108], [8.13, 5.674, 8.502], [1.596, 2.62, 14.388], [7.534, 1.97, 10.855], [6.034, 1.532, 11.454], [6.619, 6.899, 5.599], [3.042, 3.359, 14.036], [10.22, 1.697, 9.825], [6.088, 5.561, 10.191], [3.594, 10.123, 8.022], [2.75, 7.057, 5.762], [8.938, 5.333, 10.933], [7.437, 3.466, 10.195], [8.505, 1.836, 12.087], [6.418, 1.572, 5.022], [9.166, 7.465, 5.167], [4.05, 2.281, 13.374], [3.431, 10.082, 6.416], [10.021, 4.987, 5.657], [7.791, 7.989, 5.882], [2.642, 0.963, 6.052], [6.151, 4.342, 5.048], [6.517, 0.387, 7.366], [2.468, 5.998, 12.265], [9.792, 9.797, 11.022], [3.066, 10.021, 9.6], [4.745, 1.96, 10.511], [9.66, 3.036, 7.577], [7.655, 5.028, 9.949], [9.029, 7.041, 8.328], [10.364, 6.546, 5.797], [6.956, 3.012, 5.591], [6.589, 1.735, 8.252], [8.534, 3.008, 5.195], [9.867, 3.431, 6.002], [3.668, 3.871, 15.436], [7.077, 8.497, 13.002], [7.341, 9.453, 5.329], [6.278, 7.262, 22.798], [8.67, 9.01, 20.791], [3.471, 0.261, 22.746], [4.213, 3.752, 17.338], [5.949, 2.011, 20.987], [10.087, 0.258, 21.276], [6.278, 0.262, 22.798], [3.421, 9.012, 20.789], [9.508, 7.155, 17.034], [5.196, 5.544, 17.339], [10.594, 3.728, 19.267], [1.254, 2.129, 18.736], [8.833, 6.14, 14.044], [7.422, 9.01, 22.376], [8.21, 6.096, 15.91], [6.691, 2.077, 18.901], [4.836, 7.261, 21.272], [2.725, 1.506, 17.299], [1.415, 8.825, 18.809], [5.22, 0.389, 19.193], [3.343, 7.333, 15.803], [5.949, 5.51, 20.986], [3.42, 2.012, 20.789], [1.029, 0.258, 22.802], [3.42, 5.514, 20.789], [9.239, 4.197, 14.004], [8.719, 3.762, 22.75], [6.633, 5.489, 18.839], [2.174, 5.508, 22.376], [6.278, 3.762, 22.8], [0.699, 9.01, 20.988], [5.481, 7.337, 19.221], [7.423, 5.51, 22.377], [2.174, 2.009, 22.376], [6.97, 6.934, 13.425], [7.423, 2.01, 22.377], [1.028, 3.759, 22.804], [3.469, 3.761, 22.744], [10.495, 7.275, 19.183], [9.847, 1.12, 14.88], [8.67, 2.012, 20.792], [4.429, 0.282, 17.29], [10.316, 7.139, 15.0], [3.47, 7.262, 22.748], [10.086, 7.259, 21.277], [4.837, 3.762, 21.272], [0.702, 8.502, 16.997], [7.62, 3.804, 18.38], [2.565, 6.978, 18.666], [1.189, 5.442, 18.828], [0.698, 5.509, 20.99], [0.192, 1.972, 17.135], [7.882, 7.06, 18.441], [5.651, 9.046, 17.156], [0.698, 2.009, 20.991], [1.352, 1.146, 15.707], [2.498, 3.924, 18.331], [0.711, 0.206, 19.203], [1.03, 7.259, 22.801], [2.175, 9.008, 22.375], [10.086, 3.759, 21.277], [8.436, 9.03, 16.907], [8.719, 7.261, 22.751], [8.719, 0.26, 22.749], [5.454, 2.135, 17.241], [7.093, 9.001, 18.547], [4.838, 0.262, 21.273], [8.362, 10.438, 15.46], [5.948, 9.012, 20.986], [7.693, 0.456, 18.392], [8.67, 5.513, 20.791], [10.721, 5.54, 17.189], [2.66, 4.635, 13.117], [9.248, 3.835, 16.616], [1.713, 7.307, 9.261], [4.174, 7.506, 17.576], [3.149, 9.358, 17.907], [1.243, 5.99, 11.155], [1.486, 9.924, 14.809], [5.201, 0.666, 13.821], [2.379, 7.254, 13.23], [4.737, 6.898, 14.075], [10.08, 2.466, 13.202], [0.348, 3.739, 11.913], [1.614, 8.019, 15.012], [6.772, 0.944, 14.969], [5.366, 7.997, 10.713], [5.214, 3.771, 19.239], [4.068, 0.21, 15.288], [8.156, 9.241, 13.96]]}, "run_times": ["melt and quench of 2 cells with the learned potential PET-MAD, 64 runs (162 atoms): 2,088 to 6,656 s each on 4 vCPUs (AMD EPYC, Intel Xeon).", "r²SCAN relaxation, 127 runs (162 atoms): 109 to 982 s each on 16 vCPUs (AMD EPYC, Intel Xeon).", "HSE06 single point, 4 runs (162 atoms): 477 to 1,001 s each on 16 vCPUs (AMD EPYC, Intel Xeon)."]}